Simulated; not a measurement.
{"formula": "Eu2IBr3", "space_group": "P6_3mc", "property": "effective masses", "method": {"name": "r²SCAN+rVV10 without spin–orbit coupling or phonons, as the bare bands' conductivity masses, averaged over each edge's carriers at 300 K", "program": "The DFT code and BoltzTraP2 26.3.1", "known_error": "We have no test on magnets or on bands as narrow as its holes', whose masses depend strongly on the functional, and whose real carriers often hop as small polarons."}, "notes": ["A carrier's mass is the harmonic mean over directions.", "The distance to the next band is the least at one k-point, among the states within 0.1 eV of the edge.", "A density-of-states mass is that of one band with both spins which would hold as many carriers.", "Spin–orbit coupling on its heavy atoms can change the masses markedly.", "Spin–orbit coupling splits a degenerate valence top, and can make the holes' density-of-states mass lighter.", "The moments are held in their order, which a real crystal may have lost at 300 K. Another order, even of nearly the same energy, can halve or double a heavy mass.", "Values are capped at 50 mₑ. A heavier mass is only rough, and the interpolation's noise can make it far too light.", "r²SCAN+rVV10 puts europium's filled 4f states too high, so the holes here may be theirs where a real crystal's aren't.", "The remaining notes are on the crystal's structure and ground state.", "r²SCAN can make the volume of a compound of divalent Eu 5% too small.", "r²SCAN puts europium's filled 4f states too high, so the real gap may be much wider than r²SCAN's.", "With spin–orbit coupling a gap in r²SCAN+rVV10 is usually too narrow, so it needn't be nearer the real one than the gap without.", "r²SCAN+rVV10 can choose the wrong magnetic order, or give one to a crystal that really has none."], "caution": "Some of these results are doubtful; see the notes after them.", "values": {"electron_mass_mₑ": 0.72, "electron_masses_by_direction_mₑ": {"in the ab plane": 0.56, "along c": 1.6}, "electron_density_of_states_mass_mₑ": 1.2, "effective_density_of_conduction_states_at_300_K_per_cm3": 3.2e+19, "conduction_bottom_at": "M", "distance_to_the_next_conduction_band_of_its_spin_eV": 0.0, "distance_to_the_conduction_bottom_of_the_other_spin_eV": 0.57, "hole_mass_mₑ": 26, "hole_masses_by_direction_mₑ": {"in the ab plane": 17, "along c": "over 50"}, "hole_density_of_states_mass_mₑ": 20, "effective_density_of_valence_states_at_300_K_per_cm3": 2.2e+21, "valence_top_at": "Γ", "distance_to_the_next_valence_band_of_its_spin_eV": 0.0, "distance_to_the_valence_top_of_the_other_spin_eV": "over 3"}, "structure": {"cell": {"a": 4.516, "c": 25.201}, "sites": [["Eu", "2b", "1/3", "2/3", 0], ["Eu", "2b", "1/3", "2/3", 0.263], ["I", "2b", "1/3", "2/3", 0.5756], ["Br", "2a", 0, 0, 0.2022], ["Br", "2a", 0, 0, 0.4402], ["Br", "2b", "1/3", "2/3", 0.8248]], "relaxed_in": "r²SCAN+rVV10", "starting_structure": "a calculated one from the Open Quantum Materials Database"}, "ground_state": {"method": "r²SCAN+rVV10", "program": "dft", "energy_above_hull_meV_per_atom": 66, "magnetic_order": "ferromagnetic", "kind_of_order_is_decided_in_this_method": false}, "notes_on_the_results": {"notes": ["Holes, whose edge lies at Γ: 17.4 mₑ in the ab plane and 660 along c, with a harmonic mean of 25.8. Their density-of-states mass, that of one band with both spins which would hold as many carriers as all their valleys do, is 19.8 mₑ. Four bands of one spin meet at the edge, to within 5 meV. The other spin's edge lies about 3.03 eV lower.", "The gap of these bands, 1.08 eV, is well under HSE06's, 3.15, so their edges may be other states than the real ones, or have other shapes.", "The remaining notes are on the crystal's structure and ground state.", "The magnetic order is undecided, since the lowest states are too close to rank with confidence.", "The gap depends on the order: in r²SCAN+rVV10 and on the same k-points, another state, with opposed spins and no net moment, has a gap that is 0.05 eV wider."]}, "run_times": {"this_property": ["r²SCAN+rVV10 single point with band energies, 5 runs (12 atoms, 128 k-points, spin-polarised): from 36 s (bands at 24 k-points) to 2.8 min (bands at 320 k-points) on 16 vCPUs (Intel Xeon), summing to 7.9 min.", "BoltzTraP2, band interpolation and Boltzmann transport (12 atoms, 32 bands, 156 irreducible k-points): 8 s on 4 vCPUs (AMD EPYC).", "Together these used 2.1 vCPU-hours."]}}